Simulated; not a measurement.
{"formula": "Rb2LiBaCl5", "space_group": "Cmc2_1", "property": "effective masses", "method": {"name": "r²SCAN+rVV10 without spin–orbit coupling or phonons, as the bare bands' conductivity masses, averaged over each edge's carriers at 300 K", "program": "The DFT code and BoltzTraP2 26.3.1", "known_error": "We have no test on bands as narrow as its holes', whose masses depend strongly on the functional, and whose real carriers often hop as small polarons, while in our tests the electrons' masses of 12 semiconductors were 8% off HSE06's."}, "notes": ["A carrier's mass is the harmonic mean over directions.", "The distance to the next band is the least at one k-point, among the states within 0.1 eV of the edge.", "The remaining notes are on the crystal's structure and ground state.", "The gap of a halide in r²SCAN+rVV10 is typically 25 to 35% too narrow, by our tests."], "caution": "The crystal's structure or ground state is in some doubt; see the notes after the results.", "values": {"electron_mass_mₑ": 0.5, "electron_masses_by_direction_mₑ": {"along c": 0.46, "along a": 0.52, "along b": 0.54}, "electron_density_of_states_mass_mₑ": 0.53, "effective_density_of_conduction_states_at_300_K_per_cm3": 9.6e+18, "conduction_bottom_at": "Γ", "distance_to_the_next_conduction_band_eV": 0.18, "hole_mass_mₑ": 3.2, "hole_masses_by_direction_mₑ": {"along b": 1.5, "along a": 6.5, "along c": 7.3}, "hole_density_of_states_mass_mₑ": 3.2, "effective_density_of_valence_states_at_300_K_per_cm3": 1.4e+20, "valence_top_at": "Γ", "distance_to_the_next_valence_band_eV": 0.0}, "structure": {"cell": {"a": 4.688, "b": 17.802, "c": 11.86}, "sites": [["Rb", "4a", 0, 0.1771, 0], ["Rb", "4a", 0, 0.1695, 0.3053], ["Li", "4a", 0, 0.5058, 0.3794], ["Ba", "4a", 0, 0.0832, 0.6565], ["Cl", "4a", 0.5, -0.0419, 0.68], ["Cl", "4a", 0, 0.3669, 0.9875], ["Cl", "4a", 0, 0.362, 0.321], ["Cl", "4a", 0, 0.2548, 0.6545], ["Cl", "4a", 0.5, 0.5043, 0.9155]], "relaxed_in": "r²SCAN+rVV10", "starting_structure": "a calculated one from the Alexandria database"}, "ground_state": {"method": "r²SCAN+rVV10", "program": "dft", "energy_above_hull_meV_per_atom": 13, "magnetic_order": "none"}, "notes_on_the_results": {"notes": ["The remaining notes are on the crystal's structure and ground state.", "The crystal's relaxation moved far from the starting structure."]}, "run_times": {"this_property": ["r²SCAN+rVV10 single point with band energies, 6 runs (18 atoms, 24 k-points): from 13 s (bands at 28 k-points) to 61 s (bands at 320 k-points) on 16 vCPUs (Intel Xeon), summing to 3.6 min.", "BoltzTraP2, band interpolation and Boltzmann transport (18 atoms, 10 bands, 380 irreducible k-points): 9 s on 4 vCPUs (Intel Xeon).", "Together these used 58 vCPU-minutes."]}}